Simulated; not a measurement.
{"title": "Diffusion of Mg through HfB₂, by Hf vacancies", "series": ["Guests in HfB₂, on the Hf site", "Mg in conducting borides, oxides and phosphides, on a metal's site"], "method": "Plane-wave PAW DFT in our DFT code, in a neutral periodic cell of the ideal crystal, of fixed size, at 0 K, with no zero-point energy or spin–orbit coupling. The learned potential PET-OMat-S 1.0 proposed starting structures, and gives none of the values. r²SCAN relaxed them with quicker settings: a 2×2×2 k-mesh, a smearing of 0.2 eV, coarser grids, larger cores for a host's late metals, and plane waves that fade out around 390 eV. r²SCAN's energies are single points at those structures, on a 5×5×5 mesh (interpolated from a coarser one) with that cutoff at 390 eV and a search for lower electronic and magnetic states, and are extrapolated from a smearing of 0.1 eV to none. PBEsol, RPBE and optB86b-vdW gave single points on the coarse mesh, with spin only where r²SCAN has moments and with those structures stretched to each one's own lattice, and take r²SCAN's correction for the mesh.", "search": "The potential found 8 forms and tried 34 paths between them. r²SCAN then made 9 relaxations, screened the saddles that could matter by single points, and made 3 climbing-image elastic bands, from bent starts. No saddle's vibrations were calculated. The search allows one vacancy, within 5.7 Å of the guest, and at most one host atom on a wrong site, so it leaves out clusters of vacancies. This is diffusion through the perfect lattice, while in a real film grain boundaries are often much faster.", "definitions": "The migration barrier is the highest saddle of the lowest path found on which the guest can travel without end, over the defect's lowest form. The pair has to travel as a whole, so the vacancy must also get round the guest, or leave it and come back. A binding energy is positive where the two attract. The activation energies are the highest saddle over the lone guest on its site, with and without the cost of making the vacancy, and hold at low temperature while few guests are paired. But where a vacancy costs less than the binding energy, most guests on these sites are paired in equilibrium, so the one with equilibrium vacancies counts from the pair, and equals the migration barrier. Clusters aren't allowed for. A guest that prefers another sort of site has to pay that difference too. A removed host atom goes to a reservoir at either of two limits. Each is where the host meets that pure element (hexagonal close-packed Hf; α-rhombohedral B) or, if that comes first, where the other element's vacancies cost nothing. Each method has its own limits, which are named as in r²SCAN. These are outer bounds, which ignore antisites, the host's other compounds and any that the guest would form. A relaxation volume is by how much the defect would swell the crystal at a fixed shape (which the bulk modulus also assumes), and directions are on the conventional cell's three axes.", "known_errors": "Against measurements, the main method's activation energies with equilibrium vacancies, taken at a pure element's chemical potential or midway between the two and not at these records' narrower limits, were 51% off on average (2.25 eV, and at worst 101% too high, for Mo in MoSi₂) for 10 cases in TiC, ZrC, NbC, NiAl, MoSi₂, TiSi₂, CoSi₂ and TiN, and 9 were too high. That misses our mark for the values. The other functionals erred alike. The cell's size and the search's limits explain a part. The rest, which wasn't tested, is probably that real samples are off stoichiometry, and diffuse by clusters of defects or along boundaries. So diffusion in a real film may be many decades faster. The barrier wasn't checked apart from the other terms. In tests, a final mesh 1.6 times as dense moved 9 barriers by 0.01 eV on average (0.4% of their size, and 0.03 eV at most), and 21 vacancies' formation energies by 0.03 eV on average (1.4% of their size, and 0.13 eV at most). Cells of twice the size moved 14 barriers by 0.09 eV on average (3.0% of their size, and 0.39 eV at most), and 12 vacancies' formation energies by 0.07 eV on average (2.3% of their size, and 0.29 eV at most). VASP in our DFT code's place moved 7 barriers by 0.01 eV on average (0.3% of their size, and 0.02 eV at most), and 4 vacancies' formation energies by 0.01 eV on average (0.3% of their size, and 0.02 eV at most). The search can miss a lower path or form. Of 53 routes that a test searched again, twice as hard and with other potentials, 4 ended with a saddle or a resting form over 0.1 eV lower, and 2 with one that much higher, by up to 23% of the barrier. Binding energies are less sure in proportion. The denser mesh moved 7 of them by 0.03 eV on average (9% of their size, and 0.06 eV at most), and the larger cells moved 10 by 0.04 eV (10%, and 0.14 eV at most).", "doubts": ["Some of these results are doubtful; see the notes after them."], "host": {"name": "HfB₂", "structure": "AlB₂ type", "space_group": "P6/mmm (191)", "r²SCAN lattice constants, Å": [3.137, 3.137, 3.479], "r²SCAN bulk modulus, GPa": 258, "supercell": "192 sites, at least 12.55 Å from their images", "formation energy, eV per atom": {"r²SCAN": -1.07, "PBEsol": -1.08, "RPBE": -0.98, "optB86b-vdW": -1.04}, "r²SCAN mean Bader charges, e": {"Hf": 1.7, "B": -0.85}, "r²SCAN chemical potentials, in eV from the pure elements'": {"Hf-rich": {"Hf": 0.0, "B": -1.6}, "B-rich": {"Hf": -3.21, "B": 0.0}}}, "values": {"migration barrier, eV": {"r²SCAN": 5.78, "PBEsol": 5.87, "RPBE": 5.53, "optB86b-vdW": 5.68}, "vacancy's formation energy, eV": {"against pure Hf": {"r²SCAN": 4.62, "PBEsol": 5.1, "RPBE": 4.33, "optB86b-vdW": 4.76}, "Hf-rich": {"r²SCAN": 4.62, "PBEsol": 5.1, "RPBE": 4.33, "optB86b-vdW": 4.76}, "B-rich": {"r²SCAN": 1.41, "PBEsol": 1.86, "RPBE": 1.39, "optB86b-vdW": 1.63}}, "activation energy with equilibrium vacancies, eV": {"Hf-rich": {"r²SCAN": 10.79, "PBEsol": 11.34, "RPBE": 10.19, "optB86b-vdW": 10.78}, "B-rich": {"r²SCAN": 7.58, "PBEsol": 8.11, "RPBE": 7.25, "optB86b-vdW": 7.66}}, "binding energy of the lowest pair, eV": {"r²SCAN": -0.39, "PBEsol": -0.37, "RPBE": -0.32, "optB86b-vdW": -0.34}, "activation energy at a fixed concentration of vacancies, eV": {"r²SCAN": 6.17, "PBEsol": 6.24, "RPBE": 5.86, "optB86b-vdW": 6.03}, "r²SCAN binding energy of a pair 5.43 Å apart, eV": -0.39, "the path's highest hop that moves the guest": {"in which": "the guest moves 2.97 Å", "its top over the lowest pair, eV": {"r²SCAN": 2.42, "PBEsol": 2.43, "RPBE": 2.3, "optB86b-vdW": 2.34}}, "directions": "That barrier is for travel within the (0 0 1) plane or any equivalent. A vacancy that goes further than 5.7 Å from the guest wasn't tried, and might open more directions at that barrier.", "migration barrier in all three dimensions (an upper bound), eV": {"r²SCAN": 9.03, "PBEsol": 9.11, "RPBE": 8.55, "optB86b-vdW": 8.89}, "agreement": "r²SCAN, PBEsol, RPBE and optB86b-vdW put the migration barrier from 5.53 to 5.87 eV, a spread of 6% of r²SCAN's value."}, "rates": {"about": "Each is log₁₀ of a rate in s⁻¹, as ν exp(−E/kT) with that functional's energy. ν is 4 THz, the frequency in a sine-shaped well of the limiting hop's r²SCAN height, length and mass. That leaves out the entropy and the number of equivalent hops, which can add two or more decades, and an error of 0.1 eV is 0.75 decades at 400 °C.", "one pair's passages over the highest saddle": {"100 °C": {"r²SCAN": -65.5, "PBEsol": -66.6, "RPBE": -62.1, "optB86b-vdW": -64.1}, "400 °C": {"r²SCAN": -30.7, "PBEsol": -31.3, "RPBE": -28.8, "optB86b-vdW": -29.9}, "800 °C": {"r²SCAN": -14.5, "PBEsol": -15.0, "RPBE": -13.4, "optB86b-vdW": -14.1}}}, "the lowest form, in r²SCAN": {"form": "The guest is on a site of Hf, 0.01 Å from its centre. Empty site: Hf (5.4 Å from the guest).", "guest's nearest atoms' distances, Å": {"B": [2.49, 2.49, 2.5, 2.5, 2.5, 2.5, 2.5, 2.5, 2.51, 2.51, 2.51, 2.51], "Hf": [3.12, 3.13, 3.14, 3.14, 3.14, 3.14]}, "guest's Bader charge, e": 1.69, "guest's Bader volume, Å³": 4.7, "guest's moment, μB": 0.0, "relaxation volume, Å³": -3.7, "atoms around the guest (x y z from it, Å)": "B -1.56 0.90 1.73; B 0.00 -1.80 1.73; B -1.56 0.90 -1.73; B 0.00 -1.80 -1.73; B 0.01 1.81 1.73; B 1.57 -0.90 1.73; B 0.01 1.81 -1.73; B 1.57 -0.90 -1.73; B 1.57 0.91 1.73; B 1.57 0.91 -1.73; B -1.56 -0.90 1.74; B -1.56 -0.90 -1.74; Hf -1.55 2.71 0.00; Hf 1.57 -2.70 0.00; Hf -1.59 -2.71 0.00; Hf -3.14 -0.02 0.00; Hf 3.14 0.00 0.00; Hf 1.57 2.72 0.00; Hf 0.01 0.01 3.50; Hf 0.01 0.01 -3.50"}, "the highest saddle, in r²SCAN": {"on a hop in which": "an atom of Hf moves 3.07 Å", "that atom's nearest atoms' distances, Å": {"B": [2.16, 2.16, 2.31, 2.31, 2.69, 2.69, 2.69, 2.69], "Mg": [2.64]}, "guest's nearest atoms' distances, Å": {"B": [2.34, 2.34, 2.42, 2.42, 2.42, 2.42, 2.61, 2.61, 2.61, 2.61, 2.96, 2.96], "Hf": [2.64, 2.9, 2.9]}, "guest's Bader charge, e": 1.65, "guest's Bader volume, Å³": 4.7, "guest's moment, μB": 0.0, "relaxation volume, Å³": 2.0, "atoms around the guest (x y z from it, Å)": "B 1.33 0.77 -1.77; B 1.33 0.77 1.77; B -0.25 1.64 1.75; B 1.30 -1.03 1.75; B 1.30 -1.03 -1.75; B -0.25 1.64 -1.75; B -1.82 0.69 1.73; B -0.31 -1.92 1.73; B -1.82 0.69 -1.73; B -0.31 -1.92 -1.73; Hf -2.28 -1.32 0.00; Hf 1.32 2.58 0.00; Hf 2.89 -0.14 0.00; B -1.81 -1.05 -2.09; B -1.82 -1.05 2.09; Hf 1.23 -2.82 0.00; Hf -1.83 2.47 0.00"}, "path": {"about": "Energies here are r²SCAN's with the quicker settings, over form A, which is the lowest with the final ones. These hops can be repeated without end, and each round advances the guest by 1.57 Å along [1 0 0] on average.", "forms": {"A": {"energy, eV": 0.0, "form": "The guest is on a site of Hf, 0.01 Å from its centre. Empty site: Hf (5.4 Å from the guest)."}, "B": {"energy, eV": 0.15, "form": "The guest is on a site of Hf, 0.08 Å from its centre. Empty site: Hf (3.1 Å from the guest)."}}, "hops": [{"from": "B", "to": "B", "in which": "an atom of Hf moves 3.07 Å", "top, eV": 5.78}, {"from": "B", "to": "B", "in which": "the guest moves 2.97 Å", "top, eV": 2.39}]}, "notes_on_the_results": {"doubts": ["In r²SCAN the guest and a vacancy on the Hf sites still repel by 0.39 eV when 5.43 Å apart. If that comes from the cell's size, that site's solution, binding and activation energies are off by up to as much."]}, "run_times": ["r²SCAN relaxation of the perfect supercell, in our DFT code (192 atoms): 156 s on 16 vCPUs (AMD EPYC).", "r²SCAN single points at the full cutoff, on the fine mesh with a search for lower electronic states, and on the coarse mesh, in our DFT code, 2 runs (191 to 192 atoms): 618 to 820 s each on 32 vCPUs (AMD EPYC, Intel Xeon).", "single points in PBEsol, RPBE, optB86b-vdW, in our DFT code, 2 runs (191 to 192 atoms): 311 to 330 s each on 8 vCPUs (AMD EPYC).", "relaxations of a reference crystal or molecule in each functional, in our DFT code, 8 runs (2 to 36 atoms): 6 to 49 s each on 8 vCPUs (AMD EPYC).", "a search for forms and paths with the learned potential PET-OMat-S 1.0, which only proposes structures (191 atoms): 878 s on 8 vCPUs (Intel Xeon).", "a stretch of the search for the lowest path, which is many r²SCAN relaxations and elastic bands, in our DFT code (191 atoms): 114 s on one H100.", "r²SCAN single points at the full cutoff, on the fine mesh with a search for lower electronic states, and on the coarse mesh, in our DFT code, 6 runs (191 to 192 atoms): 39 to 50 s each on one H100.", "single points in PBEsol, RPBE, optB86b-vdW, in our DFT code, 2 runs (191 to 192 atoms): 11 to 35 s each on one H100.", "a search for single sites' forms with the learned potential PET-OMat-S 1.0, which only proposes structures, 2 runs (191 to 192 atoms): 143 to 1,089 s each on 4 vCPUs (AMD EPYC).", "r²SCAN relaxations of one site, in our DFT code, 2 runs (191 to 192 atoms): 166 to 266 s each on 8 vCPUs (AMD EPYC, AMD EPYC 9755)."]}